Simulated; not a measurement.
{"formula": "Ti3Ni2Ga4", "space_group": "C2/m", "property": "plasma frequency and Fermi velocity", "method": {"name": "r²SCAN", "program": "The DFT code and BoltzTraP2 26.3.1", "known_error": "In our tests on 28 metals, its plasma frequencies missed the measured ones by 13% in the median and were mostly too high, most of all in the magnets Fe and FeSn, at 1.7 and 2.6 times the measured."}, "notes": ["BoltzTraP2 interpolated the bands from 1231 irreducible k-points. The sums over the Fermi surface are at 300 K, without spin–orbit coupling. The plasma frequency is Drude's, unscreened. All electrons are taken to have one mean free path λ, which isn't calculated. Correlations that make electrons heavier are left out.", "These are the figures of the magnetic order that is given, and can change much with that order."], "caution": "The crystal's structure or ground state is in some doubt; see the notes after the results.", "structure": {"cell": {"a": 9.211, "b": 4.17, "c": 7.746, "beta": 120.07}, "sites": [["Ti", "2a", 0, 0, 0], ["Ti", "4i", 0.3389, 0, 0.3291], ["Ni", "4i", 0.3918, 0, 0.723], ["Ga", "4i", 0.0848, 0, 0.4102], ["Ga", "4i", 0.3055, 0, 0.9629]], "relaxed_in": "r²SCAN", "starting_structure": "a calculated one from the Alexandria database"}, "values": {"plasma_frequency_eV": 2.34, "rms_fermi_velocity_1e5_m_per_s": 2.43, "resistivity_times_mean_free_path_1e-16_ohm_m2": 24.2, "lowest_plasma_frequency_eV": 2.08, "highest_plasma_frequency_eV": 2.71, "resistivity_times_mean_free_path_along_best_axis_1e-16_ohm_m2": 18.2, "resistivity_times_mean_free_path_along_worst_axis_1e-16_ohm_m2": 32.0, "spin_polarisation_of_current_percent": -13}, "ground_state": {"method": "r²SCAN", "program": "dft", "energy_above_hull_meV_per_atom": 18, "magnetic_order": "ferromagnetic", "kind_of_order_is_decided_in_this_method": false}, "notes_on_the_results": {"notes": ["The plasma frequency is 2.71 eV at 19° from the normal to the bc plane, 2.19 along b and 2.08 at 19° from c, with a root mean square of 2.34.", "The resistivity times λ is 18.2 × 10⁻¹⁶ Ω m² at 17° from the normal to the bc plane, 26.5 along b and 32.0 at 17° from c, with a harmonic mean of 24.2.", "The mean plasma frequency is 1.54 eV for the majority spin and 1.76 eV for the minority spin, which add in squares. In these sums the two spins have 0.19 and 0.31 states per eV and atom, with root-mean-square velocities of 2.59 and 2.33 × 10⁵ m/s. With one relaxation time, the current's spin polarisation is 13%, in favour of the minority spin.", "The remaining notes are on the crystal's structure and ground state.", "The magnetic order is undecided, since the lowest states are too close to rank with confidence. DFT often gives a metal weak moments that the real one lacks, so this one's may not be real."]}, "run_times": {"this_property": ["r²SCAN single point with band energies, 6 runs (9 atoms, 768 k-points, spin-polarised): from 28 s (bands at 163 k-points) to 42 s (bands at 320 k-points) on 16 vCPUs (AMD EPYC), summing to 3.6 min.", "BoltzTraP2, band interpolation and Boltzmann transport, 3 runs (9 atoms, 11 bands): from 6 s (163 irreducible k-points) to 11 s (1,231 irreducible k-points) on 4 vCPUs (AMD EPYC), summing to 24 s.", "Together these used 59 vCPU-minutes."]}}